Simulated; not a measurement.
{"formula": "CaMg2As2", "space_group": "P-3m1", "property": "point defect", "of": {"defect": "As vacancy"}, "method": {"name": "HSE06 supercell at one k-point, with the atoms held where r²SCAN left them after a search in PBEsol, and corrected for its size", "program": "VASP 6.6.1, with our DFT code for the band gap and the permittivities, and pydefect 0.10.1 for the correction", "known_error": "Seven anion vacancies' levels were 0.5 eV from measured ones on average."}, "notes": ["Charges from +3 to +1 were calculated, in a supercell of 50 atoms whose images lie 10.4 Å apart. There, at one mean-value k-point, away from Γ, VASP relaxed six defect structures with PBEsol, and then, with r²SCAN, the best at each charge that the defect held. A relaxation stops, often at its first step in the second functional, once it is predicted to gain under 4 meV more in the first or 8 meV in the second, and that gain is counted. One that runs out of steps may have up to 50 meV left. The size correction (after Kumagai and Oba) uses a static permittivity of 13.2 to 15.6 by axis.", "A shallow level's depth isn't the hybrid's own, since the model takes its mass and permittivity from the study in r²SCAN.", "The remaining notes are on the crystal's structure and ground state.", "The gap in r²SCAN is typically 20 to 30% too narrow, by our tests."], "caution": "Some of these results are doubtful; see the notes after them.", "structure": {"cell": {"a": 4.347, "c": 7.117}, "sites": [["Ca", "1a", 0, 0, 0], ["Mg", "2d", "1/3", "2/3", 0.3662], ["As", "2d", "1/3", "2/3", 0.7492]], "relaxed_in": "r²SCAN", "starting_structure": "a measured one from the Crystallography Open Database"}, "values": {"host_band_gap_eV": 1.91, "stable_charges": [2, 1, 0], "further_charges_may_be_stable": true, "transition_levels": [{"charges": "+2/+1", "above_valence_band_eV": 0.1, "below_conduction_band_eV": 1.81}, {"charges": "+1/0", "above_valence_band_eV": 1.88, "below_conduction_band_eV": 0.03, "kind": "shallow donor"}]}, "ground_state": {"method": "r²SCAN", "program": "our DFT code", "energy_above_hull_meV_per_atom": 0, "magnetic_order": "none"}, "notes_on_the_results": {"notes": ["VASP then ran HSE06 on three of the defect's structures and on the perfect cell, with the atoms held. Those are the states that were stable in r²SCAN or might become so, and the hybrid hasn't tested any other charge. The valence-band top is the perfect cell's highest level, moved by r²SCAN's step from its k-point to the true top, and the gap of 1.9 eV is HSE06's by our DFT code.", "As the Fermi level rises through the gap, the defect's charge goes from +2 to +1, then 0. (+2/+1) lies 0.10 eV above the valence-band top and 1.81 eV below the conduction-band bottom. (+1/0) is shallow: no supercell had that charge, and a hydrogen-like model with a calculated band mass of 0.39 free-electron masses binds it by roughly 0.028 eV. No negative state was found to be stable in the gap.", "Counting from the valence-band top, the study from r²SCAN's energies, in the same gap, has (+2/+1) at 0.13 eV; (+1/0) shallow, about 0.028 eV from the conduction-band bottom by a hydrogen-like model.", "At a charge of +2, with one unpaired electron, its 4 nearest Mg (at first 2.64 to 2.73 Å away) move about 0.15 Å outwards, and its 3 nearest Ca (at first 3.08 Å away) move about 0.2 Å outwards. At a charge of +1, its 4 nearest Mg (at first 2.64 to 2.73 Å away) move by up to 0.1 Å outwards and 0.1 Å inwards, and its 3 nearest Ca (at first 3.08 Å away) move about 0.15 Å outwards.", "No run was made at a charge of 0, so a deeper state there isn't ruled out. No run was made at a negative charge, since the search stops where PBEsol shows no level of the defect's own for more electrons, so such a state isn't ruled out. That near the valence-band top, and at so high a charge, (+2/+1) may not lie in the gap at all, given the error of the correction for the cell's size."]}, "run_times": {"this_property": ["Our DFT code, r²SCAN single point (5 atoms, 108 k-points): 4 s on 4 vCPUs (AMD EPYC).", "Our DFT code, HSE06 single point with band energies (5 atoms, 108 k-points, bands at 2 k-points): 23 s on 16 vCPUs (AMD EPYC).", "Our DFT code, r²SCAN single point with band energies (5 atoms, 196 k-points, bands at 4 k-points): 5 s on 4 vCPUs (AMD EPYC).", "Our DFT code, r²SCAN DFPT Γ-point phonons, permittivity and Born charges with their ground state (5 atoms, 144 k-points, 405-point k-mesh for the density and further k-points of its own for the field's response): 19 s on 16 vCPUs (AMD EPYC).", "pydefect, finite-size charge corrections, 12 runs: 2 to 3 s each on 4 vCPUs (AMD EPYC), summing to 33 s.", "Its runs, timed or not, include those on the perfect crystal, and the semilocal search for the defect's structures."]}}